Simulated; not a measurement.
{"formula": "RbBiMnI6", "space_group": "P312", "property": "orbital make-up of the electronic states", "method": {"name": "r²SCAN+U+rVV10 (U = 1.7 eV on Mn), with Löwdin's projections of the states", "program": "our DFT code", "known_error": "In our tests on eleven compounds of Cr to Ni, VASP's U, which acts on other orbitals than our DFT code's, gave the d states 1 to 9 points more of the valence edge, in one made the lowest empty state another band's, and moved the d states' centre up by up to 0.4 eV and the anion's p down by up to 0.6 in the five where those were compared, while another choice of orbitals often changes a share by 10 to 60% of itself."}, "notes": ["Our DFT code projects the states on free atoms' orbitals, made orthogonal by Löwdin's method, and our own script averages over energy, so counts and shares are approximate.", "A shell's centre is the mean energy of the middle 80% of its filled states, over all its element's atoms, and its marks are the means around their 10% and 90% points. Its count includes its share of the bonds, so a formally empty shell has one too.", "Energies are from the valence-band top, and states are counted down to −12 eV, or −17 for Rb 4p, Bi 6s, Bi 6p and I 5p. A shell may have gaps between its marks, so its centre is a mean and needn't be a level. Weight in a distant band can pull a mark far out, and the centre too.", "The U lowers the filled states of the shell that it acts on and raises the empty ones, so these figures depend on its size.", "The shares of the highest filled and the lowest empty state are means over any states that are degenerate with them. Those within 0.3 eV can differ, since a flatter band nearby can outweigh that state.", "The rest of the states lies in shells that aren't named, such as most elements' outer s, or in no orbital, as between the atoms. Most metals' empty p shells aren't projected on, so their neighbours' counts and shares take in part of that weight.", "These states are calculated without spin–orbit coupling, which would split Bi 6p, I 5p and Rb 4p.", "The remaining notes are on the crystal's structure and ground state.", "In our tests on five chlorides and bromides, the gap in r²SCAN with a U was up to 1.5 eV too narrow.", "With spin–orbit coupling a gap in r²SCAN+U+rVV10 is usually too narrow, so it needn't be nearer the real one than the gap without.", "r²SCAN+U+rVV10 can choose the wrong magnetic order, or give one to a crystal that really has none."], "caution": "The crystal's structure or ground state is in some doubt; see the notes after the results.", "structure": {"cell": {"a": 7.744, "c": 7.7}, "sites": [["Rb", "1a", 0, 0, 0], ["Bi", "1d", "1/3", "2/3", 0.5], ["Mn", "1f", "2/3", "1/3", 0.5], ["I", "6l", 0.3797, 0.016, 0.2741]], "relaxed_in": "r²SCAN+U+rVV10 (U = 1.7 eV on Mn)", "starting_structure": "a calculated one from the Alexandria database"}, "values": {"filled_shells": {"Rb 4p": {"electrons_per_atom": 6.0, "centre_eV": -9.91, "lower_mark_eV": -10.0, "upper_mark_eV": -9.8}, "Bi 6s": {"electrons_per_atom": 2.0, "centre_eV": -10.01, "lower_mark_eV": -12.5, "upper_mark_eV": -4.1}, "Bi 6p": {"electrons_per_atom": 2.3, "centre_eV": null, "lower_mark_eV": null, "upper_mark_eV": -1.9}, "Mn 3d": {"electrons_per_atom": 5.3, "centre_eV": -3.52, "lower_mark_eV": -3.8, "upper_mark_eV": -1.5}, "I 5p": {"electrons_per_atom": 5.4, "centre_eV": -1.28, "lower_mark_eV": -3.1, "upper_mark_eV": -0.3}}, "shares_within_0.3_eV_of_the_valence_band_top_percent": {"I 5p": 90, "Mn 3d": 6, "Bi 6s": 3, "the rest": 1}, "shares_within_0.3_eV_of_the_conduction_band_bottom_percent": {"Bi 6p": 55, "I 5p": 30, "Mn 3d": 3, "the rest": 12}, "shares_of_the_highest_filled_state_percent": {"I 5p": 88, "Mn 3d": 11, "the rest": 1}, "shares_of_the_lowest_empty_state_percent": {"Bi 6p": 57, "I 5p": 29, "Mn 3d": 2, "the rest": 12}}, "ground_state": {"method": "r²SCAN+U+rVV10", "program": "our DFT code", "energy_above_hull_meV_per_atom": 41, "magnetic_order": "antiferromagnetic"}, "notes_on_the_results": {"notes": ["Part of Bi 6p lies far down, among the s bands, which pull its lower mark down to −9.9 eV, and can pull its centre too, which comes out at −3.41 eV, so neither is given as a value.", "The highest energy at which Rb 4p holds most of the states is −9.85 eV, and the next band begins 0.20 eV above that.", "The remaining notes are on the crystal's structure and ground state.", "The spins lie 7.7 Å or more apart and hardly couple, so they would be paramagnetic at all but the lowest temperatures.", "The ground state's band edges weren't searched for again with spin–orbit coupling, so its gap with that may be too wide."]}, "run_times": {"this_property": ["Our DFT code, r²SCAN+U+rVV10 single point with density of states (18 atoms, 4×4×4 k-mesh, 9×9×9 k-mesh for the density of states, spin-polarised): 12 min on 16 vCPUs (Intel Xeon)."]}}